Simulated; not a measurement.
{"material": "amorphous Zn₆₀In₂₄W₁₆ oxide", "nominal_atomic_percent": {"In": 9.84, "O": 59.02, "W": 6.56, "Zn": 24.59}, "how_its_cells_were_made": "The learned potential PET-MAD-S 1.6 cooled 6 melts of about 102 atoms (starting temperature 2700 to 3300 K) at 59 to 72 K/ps, with its pressure corrected to DFT's, to 45% of their starting temperature, and then to 300 K in a few ps. VASP, in r²SCAN+rVV10 without spin, then relaxed each glass's atoms and volume at 0 K. Springs kept the hot anions from pairing. So fast a quench leaves more disorder than a real glass has, and the composition may really crystallise or unmix.", "cell": "Number 6 of 6. One cell's values scatter about the glass's.", "atoms_in_the_cell": {"In": 10, "O": 61, "W": 7, "Zn": 25}, "structure": {"method": "A learned potential's quench, last relaxed in r²SCAN+rVV10 by our DFT code.", "cubic_cell_side_angstrom": 11.095, "positions_angstrom": {"In": [[0.09, 0.51, 5.63], [6.13, 7.38, 9.15], [10.3, 3.37, 10.56], [9.53, 7.95, 8.83], [7.69, 1.18, 1.03], [0.59, 9.0, 2.93], [2.35, 1.17, 3.49], [6.22, 6.43, 5.4], [5.86, 3.22, 2.67], [2.69, 6.67, 6.05]], "O": [[6.32, 4.51, 1.08], [6.69, 1.15, 10.13], [2.86, 5.31, 7.81], [9.49, 9.2, 2.64], [8.48, 5.78, 3.07], [8.07, 10.25, 0.34], [3.0, 2.24, 8.26], [2.84, 5.31, 1.71], [9.76, 9.79, 5.7], [4.67, 2.7, 6.55], [3.45, 0.23, 10.43], [0.54, 1.61, 10.08], [1.14, 7.51, 1.52], [5.83, 7.64, 7.1], [2.57, 8.19, 10.32], [4.68, 10.87, 7.61], [3.83, 3.13, 10.85], [0.37, 4.59, 3.34], [8.3, 3.03, 2.67], [1.75, 1.72, 1.58], [1.22, 2.43, 5.01], [7.18, 7.74, 1.48], [0.25, 6.91, 8.73], [5.95, 4.07, 8.88], [3.49, 0.86, 5.25], [4.25, 6.99, 4.71], [10.61, 7.52, 4.18], [6.5, 2.15, 4.49], [7.14, 10.66, 5.84], [7.99, 6.6, 9.32], [0.74, 10.17, 1.08], [9.36, 7.2, 6.74], [7.59, 11.09, 2.98], [5.64, 9.17, 9.93], [3.79, 2.82, 3.14], [8.18, 9.54, 8.42], [7.15, 4.91, 6.41], [9.54, 1.79, 0.61], [5.05, 9.5, 4.66], [3.32, 10.33, 2.63], [1.01, 4.32, 10.16], [0.83, 10.87, 3.91], [0.72, 5.96, 5.84], [4.61, 6.37, 10.25], [5.77, 1.5, 1.55], [0.04, 9.51, 9.22], [7.62, 7.86, 4.63], [9.32, 1.28, 4.78], [4.38, 7.78, 2.18], [5.71, 5.11, 3.69], [10.22, 4.59, 1.28], [2.57, 4.71, 4.92], [9.71, 7.97, 0.06], [2.93, 8.14, 7.47], [1.82, 0.08, 7.19], [2.23, 8.4, 4.26], [0.09, 3.79, 7.02], [8.89, 3.61, 9.04], [9.8, 4.02, 4.85], [7.79, 1.9, 7.15], [10.27, 0.88, 7.42]], "W": [[3.43, 0.93, 7.05], [3.85, 8.82, 3.55], [8.59, 8.76, 1.18], [7.65, 0.74, 4.57], [9.46, 4.34, 2.98], [9.31, 8.11, 5.24], [0.6, 4.26, 5.26]], "Zn": [[7.01, 10.43, 9.63], [9.59, 2.74, 7.39], [3.74, 3.2, 5.01], [3.19, 6.8, 9.0], [2.87, 3.38, 1.44], [3.84, 9.58, 9.9], [5.64, 9.44, 6.54], [0.69, 8.57, 10.96], [6.56, 3.13, 6.25], [6.65, 6.04, 2.13], [2.14, 2.68, 9.97], [0.84, 5.13, 8.41], [3.76, 5.55, 3.38], [1.3, 8.51, 8.25], [7.75, 5.07, 8.23], [5.21, 4.54, 10.66], [0.37, 0.24, 8.82], [8.56, 11.03, 7.32], [2.5, 10.99, 0.89], [0.06, 0.84, 0.79], [0.85, 5.63, 1.66], [4.86, 1.45, 10.91], [3.25, 7.01, 0.7], [4.19, 3.94, 8.06], [7.17, 2.52, 8.94]]}}, "density": {"method": "The volume that VASP's r²SCAN+rVV10 gave after the learned potential's quench.", "known_error": "It was 4% from the measured density (root mean square) in 45 oxide glasses and dense films.", "g_per_cm3": 6.14}, "thermal_conductivity": {"method": "Calculated by the harmonic theory of Allen and Feldman, in r²SCAN+rVV10 without spin, by our plane-wave PAW DFT code. That relaxed the cell's atoms again at its volume, to 0.003 eV/Å, and found its force constants by perturbation theory, at 500 eV and Γ. They were interpolated to 4×4×4 wavevectors, with the long-ranged forces of the Born charges. A mode's diffusivity sums its couplings to the others by the heat flux, and we gave that sum's delta function a Gaussian's standard deviation of 0.91 meV, which is four spacings of the lower half of the modes. The modes have Bose–Einstein statistics, and the structure is frozen at every temperature. Anharmonicity, the long free paths of sound waves, any electrons' heat and a film's interfaces are left out.", "known_error": "It usually reads low, and it failed its check on films. For about 55 bulk oxide glasses at room temperature, it gave a median 0.8 of the measured value, and 0.65 to 1.1 for eight in ten. About a quarter of those were measured as diffusivities, which we multiplied by our own heat capacities. For 19 oxide and nitride films the median was 0.8 too, but that range was 0.5 to 1.6, and it predicted the changes between one laboratory's films no better than assuming none. In–Zn and In–Ga–Zn oxides read 0.45 to 0.75, and no oxide of Hf or Zr could be checked. Other temperatures are nearly unchecked, and the cold values can be much lower still, as Si₃N₄'s was at 100 K.", "at_300_k_w_per_m_k": 0.596, "along_x_y_and_z_at_300_k_w_per_m_k": [0.567, 0.626, 0.595], "by_temperature_w_per_m_k": {"100 K": 0.378, "150 K": 0.47, "200 K": 0.528, "250 K": 0.568, "300 K": 0.596, "400 K": 0.63, "500 K": 0.649, "600 K": 0.66}}, "dielectric_response": {"method": "Perturbation theory in r²SCAN+rVV10 by our DFT code, on a shifted 2×2×2 mesh, with the ions' part from the harmonic modes at Γ. One soft mode can dominate that part in a cell.", "known_error": "These weren't themselves checked against measurements. In 356 oxide cells both constants were a median 2% above those of a method in VASP, whose static constant erred by about 25% against measured oxides. That one was 1.6 to 1.8 times too high for five of nine films with much La or Zr, and only 0.4 to 0.6 of the four highest measured constants, those of Nb₂O₅, SrTa₂O₆, LaLuO₃ and a bismuth borate.", "electronic_dielectric_constant": 4.05, "static_dielectric_constant": 11.9, "mean_born_charges_e": {"In": 3.34, "O": -1.96, "W": 4.76, "Zn": 2.12}}, "run_times": ["r²SCAN+rVV10 relaxation, perturbation theory with a field and Allen–Feldman sums in our DFT code (103 atoms): 746 s on 16 vCPUs (AMD EPYC)."]}